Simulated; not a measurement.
{"step": "H2* + I* → HI* + H*", "face": "Mo(110)", "about": "Part of a network of reactions for the thermal atomic layer deposition of Mo on itself. The slab was cut from the crystal at rev-vdW-DF2's lattice (a = 3.149 Å), and is 6.7 Å thick, with its lowest 50% of atoms held. In rev-vdW-DF2's tests of this slab with Cl, CO and an adatom, a finer k-mesh than the energies' moved an energy of adsorption by up to 0.03 eV (1.5%), a wider cell (where the site was the same) by 0.02 eV (0.8%), and more held layers by 0.02 eV (0.9%), where the percentages are of those energies' mean size. ", "method": "Plane-wave PAW DFT in our DFT code. rev-vdW-DF2 made the structures and vibrations, from starts that learned potentials proposed, and r²SCAN+rVV10, optB88-vdW and RPBE are single points on those structures. optB88-vdW is close kin to rev-vdW-DF2, so their agreement shows little, and RPBE has no dispersion, so it binds large fragments too weakly. A star marks what is adsorbed. Each fragment is alone in its cell on a clean face, where a film that grows is crowded and rough. Energies are electronic, with no zero-point energy unless they say so. The slab is Mo64, with its lowest 32 atoms held, in a cell of 1.12 nm² by 25 Å, with a dipole correction. Its k-mesh is 2×2 shifted for structures and 3×3 for energies, which are extrapolated from a Gaussian smearing of 0.2 eV. Each energy had a search for lower electronic states. rev-vdW-DF2's also tested for a magnet, and the other methods have spin only where it found one. Reactants and products are each at their lowest found, and apart, from runs that aren't among those timed here. For a metal complex that any cycle doses, a whole silane, H2, O2, O3 and N2O, that is only among the forms in which it lands from the gas.", "search": "The learned potential PET-MAD began 36 scans and 80 guesses with the bonds half made, and refined the lowest.", "known_errors": ["Against 9 binding energies of H, O and small molecules on Ru, Rh and Ir, derived from measurements, the mean absolute error was 0.33 eV (29% of the mean size) in rev-vdW-DF2, 0.49 (43%) in r²SCAN+rVV10, 0.33 (29%) in optB88-vdW and 0.29 (25%) in RPBE. In rev-vdW-DF2, all of them were too strong. RPBE's error is mostly that of NH₃ and two alkanes, which it binds too weakly or not at all. In rev-vdW-DF2, 7 differences between them of over 0.2 eV (0.61 on average) were 25% off, and 100% had the right sign. So rev-vdW-DF2 missed our pass mark (0.2 eV and 25%, with differences under 50% off and 85% right in sign). Trends between faces are barely tested. No measured case had a halogen, a precursor or a large ligand, or was on Mo or a compound.", "A random 162 steps were searched again on PET-MAD alone, about three times as hard and from another seed. In rev-vdW-DF2 its top was over 0.1 eV lower (about 14% of a typical barrier) in 24, and that much higher in 11. Only 10 of the lower ones were converged saddles that lead to the products, and those were at most 0.5 eV lower.", "As a test of the program alone, VASP made r²SCAN+rVV10 single points on the same structures for 1099 steps of smaller fragments without spin. Its barriers differed from our DFT code's by a mean 0.004 eV (0.6% of their mean size), and by at most 0.03."], "outcome": "Its barrier is unknown, which doesn't show that the step is slow. The search with the potential found no path from these reactants to these products.", "reaction_energy_eV": {"rev-vdW-DF2": 1.43, "r²SCAN+rVV10": 1.53, "optB88-vdW": 1.44, "RPBE": 1.42, "range": "0.11 eV, 8% of their mean size (0.10 eV without RPBE)", "signs": "agree"}, "run_times": ["a search for a fragment's poses with the learned potential PET-MAD (66 atoms): 113 s on 16 vCPUs (AMD EPYC).", "a search for a step's saddles with the learned potential PET-MAD (67 atoms): 675 s on 16 vCPUs (AMD EPYC)."]}